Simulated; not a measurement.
{"formula": "CaVAs2O7", "space_group": "P2_1/c", "property": "orbital make-up of the electronic states", "method": {"name": "r²SCAN+U (U = 1 eV on V), with Löwdin's projections of the states", "program": "our DFT code", "known_error": "In our tests on eleven compounds of Cr to Ni, VASP's U, which acts on other orbitals than our DFT code's, gave the d states 1 to 9 points more of the valence edge, in one made the lowest empty state another band's, and moved the d states' centre up by up to 0.4 eV and the anion's p down by up to 0.6 in the five where those were compared, while another choice of orbitals often changes a share by 10 to 60% of itself."}, "notes": ["Our DFT code projects the states on free atoms' orbitals, made orthogonal by Löwdin's method, and our own script averages over energy, so counts and shares are approximate.", "A shell's centre is the mean energy of the middle 80% of its filled states, over all its element's atoms, and its marks are the means around their 10% and 90% points. Its count includes its share of the bonds, so a formally empty shell has one too.", "What a shell has below the lowest energy that is counted, as in the 2s bands of N, O and F, is left out, so its count can be short.", "Energies are from the valence-band top, and states are counted down to −12 eV, or −17 for As 4s. A shell may have gaps between its marks, so its centre is a mean and needn't be a level. Weight in a distant band can pull a mark far out, and the centre too.", "The U lowers the filled states of the shell that it acts on and raises the empty ones, so these figures depend on its size.", "The shares of the highest filled and the lowest empty state are means over any states that are degenerate with them. Those within 0.3 eV can differ, since a flatter band nearby can outweigh that state.", "The rest of the states lies in shells that aren't named, such as most elements' outer s, or in no orbital, as between the atoms. Most metals' empty p shells aren't projected on, so their neighbours' counts and shares take in part of that weight.", "The empty d shell of Ca is projected on for the shares, and not for the counts.", "The d shell of Ca is wide enough to take in part of the neighbours' states, so its weight in the filled states can be too high.", "The remaining notes are on the crystal's structure and ground state.", "r²SCAN+U can choose the wrong magnetic order, or give one to a crystal that really has none.", "A U can give moments to a compound with one d electron that really has none, as it does the metal SrVO₃, and VO₂, whose ions really pair."], "caution": "The crystal's structure or ground state is in some doubt; see the notes after the results.", "structure": {"cell": {"a": 8.083, "b": 8.401, "c": 10.384, "beta": 119.64}, "sites": [["Ca", "4e", 0.2408, 0.0678, 0.1039], ["V", "4e", 0.2966, 0.0608, 0.7114], ["As", "4e", 0.0348, 0.7491, 0.7414], ["As", "4e", 0.4335, 0.6959, 0.0352], ["O", "4e", 0.0455, 0.6099, 0.6307], ["O", "4e", 0.1088, 0.5714, 0.2178], ["O", "4e", 0.1829, 0.2559, 0.7731], ["O", "4e", 0.172, 0.7123, 0.9299], ["O", "4e", 0.2576, 0.1616, 0.5657], ["O", "4e", 0.4497, 0.6089, 0.1944], ["O", "4e", 0.4727, 0.6066, 0.6083]], "relaxed_in": "r²SCAN+U (U = 1 eV on V)", "starting_structure": "a calculated one from the Materials Project"}, "values": {"filled_shells": {"V 3d": {"electrons_per_atom": 3.0, "centre_eV": -3.23, "lower_mark_eV": -6.0, "upper_mark_eV": -0.1}, "As 4s": {"electrons_per_atom": 0.9, "centre_eV": -8.36, "lower_mark_eV": -11.0, "upper_mark_eV": -1.3}, "As 4p": {"electrons_per_atom": 1.4, "centre_eV": -5.43, "lower_mark_eV": -7.3, "upper_mark_eV": -1.8}, "O 2p": {"electrons_per_atom": 5.0, "centre_eV": -3.85, "lower_mark_eV": -7.1, "upper_mark_eV": -2.1}}, "shares_within_0.3_eV_of_the_valence_band_top_percent": {"V 3d": 70, "O 2p": 22, "As 4p": 3, "As 4s": 1, "Ca 3d": 1, "the rest": 3}, "shares_within_0.3_eV_of_the_conduction_band_bottom_percent": {"V 3d": 70, "O 2p": 22, "As 4p": 4, "Ca 3d": 1, "the rest": 3}, "shares_of_the_highest_filled_state_percent": {"V 3d": 67, "O 2p": 26, "As 4p": 3, "As 4s": 2, "the rest": 2}, "shares_of_the_lowest_empty_state_percent": {"V 3d": 70, "O 2p": 20, "As 4p": 6, "Ca 3d": 1, "the rest": 3}}, "ground_state": {"method": "r²SCAN+U", "program": "our DFT code", "energy_above_hull_meV_per_atom": 59, "magnetic_order": "antiferromagnetic", "kind_of_order_is_decided_in_this_method": false}, "notes_on_the_results": {"notes": ["The remaining notes are on the crystal's structure and ground state.", "The magnetic order is undecided, since the lowest states are too close to rank with confidence.", "The gap depends on the order: in r²SCAN+U and on the same k-points, another state, with a net moment of 1.0 μB per formula unit, has a gap that is 0.06 eV narrower.", "The electrons with a U may settle in several states, and this is the lowest that a search found in this cell."]}, "run_times": {"this_property": ["Our DFT code, r²SCAN+U single point with density of states, 2 runs (44 atoms, 36 k-points, 336-point k-mesh for the density of states, spin-polarised): 7.7 to 8.5 min each on 16 vCPUs (AMD EPYC).", "Of these, the runs added for the analysis of the shells (methods run: r²SCAN+U) used 2.1 vCPU-hours.", "Of these, the runs added for the analysis of the band edges (methods run: r²SCAN+U) used 2.3 vCPU-hours.", "A calculation may also rest on runs that weren't added for it."]}}